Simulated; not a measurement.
{"title": "HF replacing H on (*Si)₃SiH, with H₂O as the proton's relay, on Si(111), with one H on each top Si atom", "sort": "exchange of an end group", "process": "chemical etching, by neutral molecules or atoms in a vacuum, with no ions, light or solvent", "equation": "(*Si)₃SiH + HF(g) + H₂O(g) → (*Si)₃SiF + H₂(g) + H₂O(g)", "notation": "A star marks an atom that is bound to the rest of the solid, a dot a dangling bond, and (g) one molecule or atom in the gas.", "surface": "Si(111), with one H on each top Si atom.", "molecules": ["HF, hydrogen fluoride", "H₂O, water"], "series": [{"series": "A molecule breaks one of a surface atom's bonds (the proton's relay: H₂O; the surface: Si(111), with one H on each top Si atom; the site: 1; the bond: to H; the atom's end groups: H; the atom's bonds to the solid: 3)", "what_changes": "the etchant", "here": "HF"}, {"series": "A molecule breaks one of a surface atom's bonds (the etchant: HF; the surface: Si(111), with one H on each top Si atom; the site: 1; the bond: to H; the atom's end groups: H; the atom's bonds to the solid: 3)", "what_changes": "the proton's relay", "here": "H₂O"}, {"series": "A molecule breaks one of a surface atom's bonds (the etchant: HF; the proton's relay: H₂O; the atom's end groups: H; the atom's bonds to the solid: 3; the kind of bond: an end group's)", "what_changes": "the surface and its site", "here": "Si(111), with one H on each top Si atom; site 1; (*Si)₃SiH; bond to H"}], "method": {"slab": "The slab was cut from the bulk crystal, with 3 bilayers and an H-capped back. The lowest bilayer and its H are held. For this record DFT relaxed all but the 27 held atoms of the slab's 72 (Si₅₄H₁₈), in a periodic cell of 11.53 by 11.53 Å at 120° (1.15 nm²) that is 25 Å high.", "dft": "Plane-wave PAW DFT, with a cutoff of 570 eV (around which the plane waves fade out), a 2×2 mesh of k-points shifted from Γ by 0.5 and 0.5 of a step, Gaussian smearing of 0.01 eV and a dipole correction. Each gas is one molecule in a box, at the same cutoff. Structures were converged on r²SCAN+rVV10's own forces, to 0.03 eV/Å unless a doubt says otherwise, by our optimiser, in which a learned potential only chooses the next point. Each energy is then a single point with a search for lower electronic states, magnetic ones included. The values in HSE06-D3(BJ), rev-vdW-DF2, RPBE and ωB97M-V are such single points on r²SCAN+rVV10's structures, and not those methods' own minima or saddles. RPBE has no dispersion term, so can put a state that dispersion binds, as it does a large adsorbed molecule, far too high.", "search": "Paths were searched with the potential PET-MAD (PET-MAD-S 1.6, learned from r²SCAN without spin), with D3(BJ) added. From 1 choice of reacting atoms it relaxed 179 poses with the bonds half made, tried to climb from 26 of them to saddles, and drove the bonds from 16 other starts, and found 42 paths, repeats included. 7 of the lowest paths were then tried in DFT. The record gives one that runs downhill from the gas if there is one, and otherwise the lowest, preferring those without side reactions. Each saddle has a negative curvature in DFT, and was followed down on both sides. A lower path, or another reaction altogether, may exist. Any barrier between the gas and the path's start wasn't searched for in DFT. Beside those counts, a second search from 40 new starts, with another learned potential, offered DFT two further paths. The lowest product was also sought by a second search, from new starts.", "clusters": "A value “on a cluster” is the slab's in ωB97M-V, plus the named method's less ωB97M-V's on H13FOSi4, which is cut from each structure around the reacting atoms, with H on its 9 cut bonds. A gas is its own cluster. Those runs are the DFT code's, all-electron and scalar-relativistic, with the functionals in x2c-TZVPPall with added diffuse functions, and with no counterpoise correction. CCSD(T) is on restricted Hartree–Fock orbitals, with a frozen core and frozen natural orbitals, in x2c-TZVPPall, and MP2 adds the step to x2c-QZVPPall with diffuse functions, without extrapolating. Whatever the cluster leaves out, such as most of a molecule's binding by dispersion, stays the hybrid's. As a test of the cut, the change from r²SCAN+rVV10 to ωB97M-V in the barrier differs by 0.02 eV between cluster and slab, or 2% of that value.", "zero_point_terms": "They are harmonic, from the vibrations of 10 atoms at and around the reacting bonds, with all the others held.", "warnings": "The optimiser's points go through the program's interface for dynamics, which can warn of a trajectory's energy whenever the search jumps to an unrelated structure. A real change of electronic state at a given structure shows against its single point, and is then listed as a doubt."}, "known_errors": ["Where 17 saddles from the same search were set against experiments, mostly for small molecules on silicon and metals, r²SCAN+rVV10's energy from the gas was off by 0.38 eV on average (70% of their mean size), and too low in 16. Against seven measured activation energies of eliminations from silanes, halodisilanes and germanes in the gas, r²SCAN+rVV10 with zero-point terms was off by 0.18 eV on average (8%), and missed our mark on the changes between like reactions (0.28 eV off, or about 100% of their mean size). On those molecules ωB97M-V (7%) and CCSD(T) (5%) met our marks. The highest step of one atom's removal didn't predict the measured activation energies of eight whole etches of Si and SiO₂, and missed our mark. Three of those, all by halogens or their atoms, had a stage for which no path to a stable product was found, and the other five were off by 0.8 eV on average (about 80%).", "In a random 44 steps with a whole barrier, a harder search from another seed moved that by a mean 0.04 eV (3%), and lowered no highest saddle by over 0.05 eV, but in two it found only a barrier 0.3 or 0.5 eV (5 or 48%) higher. Of eight with a partial or stray path, it lowered one by 1.05 eV (75% of those barriers' mean). Of 11 with no barrier, it gave a saddle in one. ", "Energies are electronic ones, extrapolated to no smearing, with no zero-point, thermal or entropy terms and no spin–orbit coupling. They hold for this slab and coverage, and the slab's size wasn't varied for this case."], "reacting_bonds": {"mechanism_searched": "The reacting Si atom gains F, and the H atom from which it parts gains H. The proton goes by way of H₂O, which takes it and gives up one of its own.", "site_and_mechanism": "by a relay", "bonds_to_form": ["Si46–F73", "O75–H74", "H64–H76"], "bonds_to_break": ["F73–H74", "O75–H76", "Si46–H64"]}, "outcome": "One saddle was found on the path.", "values": [{"quantity": "barrier", "definition": "The energy of the saddle less that of the path's start.", "eV": {"r²SCAN+rVV10": 1.12, "CCSD(T) on a cluster": 1.52, "HSE06-D3(BJ)": 1.3, "rev-vdW-DF2": 1.1, "RPBE": 1.43, "ωB97M-V": 1.37}, "agreement": "The slab's 4 methods with dispersion span 0.27 eV, or 24% of r²SCAN+rVV10's value.", "zero_point_term_to_add_eV": {"r²SCAN+rVV10": -0.04}}, {"quantity": "saddle's energy from the gas", "definition": "The energy of the saddle less that of the reactants apart. It's negative where the saddle lies below the gas's level.", "eV": {"r²SCAN+rVV10": 0.43, "CCSD(T) on a cluster": 0.93, "HSE06-D3(BJ)": 0.67, "rev-vdW-DF2": 0.48, "RPBE": 1.23, "ωB97M-V": 0.75}, "agreement": "The slab's 4 methods with dispersion agree on the sign, and span 0.32 eV, or 74% of r²SCAN+rVV10's value. RPBE, without dispersion, has the same sign as r²SCAN+rVV10.", "zero_point_term_to_add_eV": {"r²SCAN+rVV10": 0.11}}, {"quantity": "reverse barrier", "definition": "The energy of the saddle less that of the path's end.", "eV": {"r²SCAN+rVV10": 1.71, "CCSD(T) on a cluster": 2.11, "HSE06-D3(BJ)": 1.79, "rev-vdW-DF2": 1.73, "RPBE": 2.12, "ωB97M-V": 1.95}, "agreement": "The slab's 4 methods with dispersion span 0.24 eV, or 14% of r²SCAN+rVV10's value.", "zero_point_term_to_add_eV": {"r²SCAN+rVV10": 0.11}}, {"quantity": "adsorption energy", "definition": "The energy of the path's start less that of the reactants apart. It's negative where the gas binds, before it reacts. Only places near the reacting sites were searched.", "eV": {"r²SCAN+rVV10": -0.68, "CCSD(T) on a cluster": -0.59, "HSE06-D3(BJ)": -0.63, "rev-vdW-DF2": -0.62, "RPBE": -0.2, "ωB97M-V": -0.63}, "agreement": "The slab's 4 methods with dispersion agree on the sign, and span 0.06 eV, or 9% of r²SCAN+rVV10's value. RPBE, without dispersion, has the same sign as r²SCAN+rVV10.", "zero_point_term_to_add_eV": {"r²SCAN+rVV10": 0.15}}, {"quantity": "reaction energy", "definition": "The energy of the products apart less that of the reactants apart. It's negative where the step releases energy. The surface after was relaxed from this path's end, and may not be in its lowest form.", "eV": {"r²SCAN+rVV10": -1.02, "CCSD(T) on a cluster": -0.91, "HSE06-D3(BJ)": -0.84, "rev-vdW-DF2": -0.98, "RPBE": -0.85, "ωB97M-V": -0.94}, "agreement": "The slab's 4 methods with dispersion agree on the sign, and span 0.18 eV, or 18% of r²SCAN+rVV10's value. RPBE, without dispersion, has the same sign as r²SCAN+rVV10.", "zero_point_term_to_add_eV": {"r²SCAN+rVV10": -0.12}}, {"quantity": "reaction energy before anything leaves", "definition": "The energy of the path's end less that of the reactants apart.", "eV": {"r²SCAN+rVV10": -1.27, "CCSD(T) on a cluster": -1.18, "HSE06-D3(BJ)": -1.12, "rev-vdW-DF2": -1.24, "RPBE": -0.88, "ωB97M-V": -1.2}, "agreement": "The slab's 4 methods with dispersion agree on the sign, and span 0.15 eV, or 12% of r²SCAN+rVV10's value. RPBE, without dispersion, has the same sign as r²SCAN+rVV10.", "zero_point_term_to_add_eV": {"r²SCAN+rVV10": 0.0}}, {"quantity": "desorption energy of what leaves", "definition": "The energy of the products apart less that of the path's end. It includes the surface's relaxation afterwards, and no barrier to it was searched for.", "eV": {"r²SCAN+rVV10": 0.25, "CCSD(T) on a cluster": 0.27, "HSE06-D3(BJ)": 0.28, "rev-vdW-DF2": 0.26, "RPBE": 0.04, "ωB97M-V": 0.27}, "agreement": "The slab's 4 methods with dispersion agree on the sign, and span 0.03 eV, or 12% of r²SCAN+rVV10's value. RPBE, without dispersion, has the same sign as r²SCAN+rVV10.", "zero_point_term_to_add_eV": {"r²SCAN+rVV10": -0.12}}], "rate_constants": {"about": "log₁₀ of rates in s⁻¹ over one saddle at one site, by harmonic transition-state theory. Each takes its method's energies, and r²SCAN+rVV10's quantum vibrations of the atoms that the zero-point terms cover, with those under 50 cm⁻¹ raised to that. The spread is that of the methods with dispersion. It isn't the whole error, since tunnelling, other paths, anharmonic motion and the other atoms' entropy are left out. None is given where a barrier is too low for the theory, or from a molecule that the method binds by under 3kT. They haven't been checked against measurements, and aren't rates of growth or etching.", "tables": [{"of": "From the path's start over the saddle. The molecule can desorb instead, so this doesn't rank gases by how readily they react.", "rates": [{"celsius": 25, "log10_per_second": {"r²SCAN+rVV10": -7.0, "CCSD(T) on a cluster": -13.8, "HSE06-D3(BJ)": -10.1, "rev-vdW-DF2": -6.8, "RPBE": null, "ωB97M-V": -11.3}, "spread_in_decades": 7.0}, {"celsius": 250, "log10_per_second": {"r²SCAN+rVV10": 0.4, "CCSD(T) on a cluster": -3.5, "HSE06-D3(BJ)": -1.3, "rev-vdW-DF2": 0.5, "RPBE": null, "ωB97M-V": -2.0}, "spread_in_decades": 4.0}, {"celsius": 600, "log10_per_second": {"r²SCAN+rVV10": 4.3, "CCSD(T) on a cluster": 2.0, "HSE06-D3(BJ)": 3.2, "rev-vdW-DF2": 4.4, "RPBE": null, "ωB97M-V": 2.8}, "spread_in_decades": 2.4}]}, {"of": "Backwards from the path's end over the saddle. The molecule can desorb instead, so this doesn't rank gases by how readily they react.", "rates": [{"celsius": 25, "log10_per_second": {"r²SCAN+rVV10": -20.2, "CCSD(T) on a cluster": -27.1, "HSE06-D3(BJ)": -21.6, "rev-vdW-DF2": -20.5, "RPBE": null, "ωB97M-V": -24.3}, "spread_in_decades": 6.9}, {"celsius": 250, "log10_per_second": {"r²SCAN+rVV10": null, "CCSD(T) on a cluster": -11.8, "HSE06-D3(BJ)": -8.7, "rev-vdW-DF2": -8.1, "RPBE": null, "ωB97M-V": -10.2}}]}]}, "notes": ["A separate search over sites and conformers found no product of this equation alone that lies more than 0.05 eV below this path's."], "states": {"about": "All of these are r²SCAN+rVV10's, unless a key names another method. An atom's number is its place in the cell, and a bonded neighbour is any atom within about 1.3 times the sum of the covalent radii, which at a saddle can be a mere contact. Energies count from the surface before the step, with any arriving gas far away. An imaginary wavenumber is from DFT's curvature along a direction that the optimiser's model gave, so its size is a lower limit. Stiff vibrations are the harmonic ones above 1300 cm⁻¹, of the atoms around the reacting bonds alone. Bader's charges are left out where their basins were doubtful, and on a slab with covalent bonds between like atoms, where their signs can mislead. Löwdin's are on another scale, and are too positive by the electrons that their orbitals miss, as their mean shows. A slab's gap and edges are those of the whole thin slab at its k-points, surface states and underside included, so they aren't the material's own. Those points omit Γ, so they can overstate even the slab's gap, and serve only to compare states. Where a molecule has no bound empty level, its LUMO is a state of its box. The dipole is the whole cell's, and is positive where its positive end is on top.", "in_order": [{"state": "the surface before the step", "is": "a minimum", "lengths_Å": {"Si46–H64": 1.49}, "stiff_vibrations_per_cm": [2150], "bonded_neighbours_Å": {"Si46": "H64 1.49, Si45 2.34, Si37 2.35, Si43 2.35", "H64": "Si46 1.49"}, "loewdin_charges_e": {"Si46": 0.15, "H64": -0.05, "mean of all atoms": 0.04}, "gap_eV": {"r²SCAN+rVV10": 1.42, "HSE06-D3(BJ)": 1.85}, "band_edges_from_the_vacuum_eV": {"r²SCAN+rVV10": {"highest_filled": -5.04, "lowest_empty": -3.62}, "HSE06-D3(BJ)": {"highest_filled": -5.27, "lowest_empty": -3.43}}, "dipole_e_Å": 0.0}, {"state": "the first arriving gas", "is": "a molecule of HF", "lengths_Å": {"F73–H74": 0.92}, "stiff_vibrations_per_cm": [4095], "bonded_neighbours_Å": {"F73": "H74 0.92", "H74": "F73 0.92"}, "loewdin_charges_e": {"F73": -0.46, "H74": 0.53, "mean of all atoms": 0.04}, "homo_lumo_gap_eV": {"r²SCAN+rVV10": 9.73, "HSE06-D3(BJ)": 10.74}}, {"state": "the second arriving gas", "is": "a molecule of H₂O", "lengths_Å": {"O75–H76": 0.96}, "stiff_vibrations_per_cm": [1643, 3811, 3912], "bonded_neighbours_Å": {"O75": "H76 0.96, H77 0.96", "H76": "O75 0.96"}, "loewdin_charges_e": {"O75": -0.73, "H76": 0.43, "mean of all atoms": 0.04}, "homo_lumo_gap_eV": {"r²SCAN+rVV10": 7.22, "HSE06-D3(BJ)": 7.97}}, {"state": "the path's start", "is": "a minimum", "energy_eV": -0.68, "lengths_Å": {"Si46–F73": 3.49, "O75–H74": 1.61, "H64–H76": 2.86, "F73–H74": 0.95, "O75–H76": 0.96, "Si46–H64": 1.49}, "stiff_vibrations_per_cm": [1638, 2170, 3354, 3710, 3849], "bonded_neighbours_Å": {"Si46": "H64 1.49, Si43 2.34, Si37 2.35, Si45 2.35", "H64": "Si46 1.49", "F73": "H74 0.95", "H74": "F73 0.95", "O75": "H76 0.96, H77 0.97", "H76": "O75 0.96"}, "loewdin_charges_e": {"Si46": 0.16, "H64": -0.06, "F73": -0.5, "H74": 0.47, "O75": -0.66, "H76": 0.44, "mean of all atoms": 0.04}, "gap_eV": {"r²SCAN+rVV10": 1.42, "HSE06-D3(BJ)": 1.85}, "dipole_e_Å": 0.03}, {"state": "the saddle", "is": "a saddle", "energy_eV": 0.43, "lengths_Å": {"Si46–F73": 1.82, "O75–H74": 1.02, "H64–H76": 1.18, "F73–H74": 1.52, "O75–H76": 1.1, "Si46–H64": 1.62}, "angles_deg": {"H74–F73–Si46": 109, "H64–Si46–F73": 81, "F73–H74–O75": 142, "H76–O75–H74": 91, "O75–H76–H64": 159, "Si46–H64–H76": 118}, "imaginary_wavenumber_per_cm": 427, "stiff_vibrations_per_cm": [1372, 1574, 1620, 1990, 2886, 3483], "bonded_neighbours_Å": {"Si46": "H64 1.62, F73 1.82, Si45 2.35, Si37 2.38, Si43 2.42", "H64": "Si46 1.62", "F73": "Si46 1.82", "H74": "O75 1.02", "O75": "H77 0.98, H74 1.02, H76 1.10", "H76": "O75 1.10"}, "loewdin_charges_e": {"Si46": 0.52, "H64": -0.17, "F73": -0.53, "H74": 0.44, "O75": -0.51, "H76": 0.35, "mean of all atoms": 0.04}, "gap_eV": {"r²SCAN+rVV10": 1.42, "HSE06-D3(BJ)": 1.84}, "dipole_e_Å": 0.28}, {"state": "the path's end", "is": "a minimum", "energy_eV": -1.27, "lengths_Å": {"Si46–F73": 1.63, "O75–H74": 0.96, "H64–H76": 0.74, "F73–H74": 1.95, "O75–H76": 2.76, "Si46–H64": 5.67}, "stiff_vibrations_per_cm": [1648, 3763, 3882, 4387], "bonded_neighbours_Å": {"Si46": "F73 1.63, Si37 2.35, Si43 2.35, Si45 2.35", "H64": "H76 0.74", "F73": "Si46 1.63", "H74": "O75 0.96", "O75": "H77 0.96, H74 0.96", "H76": "H64 0.74"}, "loewdin_charges_e": {"Si46": 0.68, "H64": 0.02, "F73": -0.48, "H74": 0.41, "O75": -0.74, "H76": 0.04, "mean of all atoms": 0.04}, "gap_eV": {"r²SCAN+rVV10": 1.41, "HSE06-D3(BJ)": 1.84}, "dipole_e_Å": -0.02}, {"state": "the surface after the step", "is": "a minimum", "lengths_Å": {"Si46–F73": 1.62}, "bonded_neighbours_Å": {"Si46": "F73 1.62, Si45 2.35, Si37 2.35, Si43 2.35", "F73": "Si46 1.62"}, "loewdin_charges_e": {"Si46": 0.71, "F73": -0.48, "mean of all atoms": 0.04}, "gap_eV": {"r²SCAN+rVV10": 1.41, "HSE06-D3(BJ)": 1.84}, "band_edges_from_the_vacuum_eV": {"r²SCAN+rVV10": {"highest_filled": -5.23, "lowest_empty": -3.82}, "HSE06-D3(BJ)": {"highest_filled": -5.48, "lowest_empty": -3.64}}, "dipole_e_Å": -0.13}, {"state": "the first leaving gas", "is": "a molecule of H₂", "lengths_Å": {"H64–H76": 0.74}, "stiff_vibrations_per_cm": [4430], "bonded_neighbours_Å": {"H64": "H76 0.74", "H76": "H64 0.74"}, "loewdin_charges_e": {"H64": 0.04, "H76": 0.04, "mean of all atoms": 0.04}, "homo_lumo_gap_eV": {"r²SCAN+rVV10": 10.91, "HSE06-D3(BJ)": 11.49}}, {"state": "the second leaving gas", "is": "a molecule of H₂O", "lengths_Å": {"O75–H74": 0.96}, "stiff_vibrations_per_cm": [1642, 3812, 3912], "bonded_neighbours_Å": {"H74": "O75 0.96", "O75": "H74 0.96, H77 0.96"}, "loewdin_charges_e": {"H74": 0.43, "O75": -0.73, "mean of all atoms": 0.04}, "homo_lumo_gap_eV": {"r²SCAN+rVV10": 7.22, "HSE06-D3(BJ)": 7.97}}]}, "structures": {"about": "Positions in Å of the reacting groups and the atoms that hold them, with the vacuum along +z. The minima and saddles are r²SCAN+rVV10's. The slab is periodic in its plane, so two bonded atoms may be printed a cell apart.", "the path's start": "Si37 5.77 5.54 13.79; Si43 1.92 5.55 13.74; Si45 3.85 2.22 13.79; Si46 3.83 4.45 14.53; H64 3.76 4.50 16.02; F73 5.85 3.36 17.16; H74 5.06 2.91 17.43; O75 3.70 2.18 17.88; H76 3.08 2.82 18.25; H77 3.23 1.77 17.15", "the saddle": "Si37 5.76 5.54 13.81; Si43 2.02 5.50 13.74; Si45 3.84 2.21 13.76; Si46 3.91 4.36 14.74; H64 2.88 4.42 15.98; F73 5.05 3.87 16.07; H74 4.31 2.96 17.04; O75 3.38 2.77 17.42; H76 2.94 3.57 16.80; H77 3.05 1.95 17.02", "the path's end": "Si37 5.78 5.55 13.76; Si43 1.91 5.55 13.76; Si45 3.84 2.20 13.78; Si46 3.84 4.44 14.49; H64 0.10 2.26 18.16; F73 3.84 4.46 16.12; H74 3.70 2.99 17.40; O75 3.58 2.13 17.83; H76 0.85 2.23 18.16; H77 4.09 2.20 18.64"}, "run_times": ["search for the step's paths with the learned potential PET-MAD and D3(BJ) (77 atoms): 1,585 s on 16 vCPUs (AMD EPYC).", "starts for a second search with the learned potential PET-MAD and D3(BJ) (77 atoms): 281 s on 8 vCPUs (AMD EPYC).", "searches for saddles and their ends with a learned potential, and not DFT (77 atoms): 44 s on one shared H100.", "single points on a second search's paths with the learned potential PET-MAD and D3(BJ) (77 atoms): 29 s on 4 vCPUs (Intel Xeon).", "r²SCAN+rVV10 relaxation, with the learned potential PET-MAD choosing the steps, 9 runs (72 to 77 atoms): 25 to 94 s each on 16 vCPUs (AMD EPYC, Intel Xeon).", "r²SCAN+rVV10 single point, with a search for lower electronic states, 12 runs (72 to 77 atoms): 42 to 127 s each on 16 vCPUs (AMD EPYC, Intel Xeon).", "r²SCAN+rVV10 relaxation of a molecule in the DFT code, with the learned potential PET-MAD choosing the steps, 4 runs (2 to 3 atoms): 11 to 30 s each on 8 vCPUs (AMD EPYC).", "r²SCAN+rVV10 single point of a molecule in the DFT code, with a search for lower electronic states, 4 runs (2 to 3 atoms): 12 to 30 s each on 8 vCPUs (AMD EPYC).", "r²SCAN+rVV10 search for saddles and their ends in the DFT code, with the learned potential PET-MAD choosing the steps (77 atoms): 1,282 s on 16 vCPUs (AMD EPYC).", "search for the lowest product with the learned potential PET-MAD and D3(BJ), 2 runs (74 to 77 atoms): 58 to 94 s each on 16 vCPUs (AMD EPYC, Intel Xeon).", "first guesses at the step's saddles with the learned potential PET-MAD and D3(BJ) (74 atoms): 137 s on 16 vCPUs (Intel Xeon).", "relaxations with a learned potential, and not DFT (72 atoms): 8 s on one shared H100.", "checks of the proposed structures with the learned potential PET-MAD and D3(BJ) (74 atoms): 20 s on 8 vCPUs (AMD EPYC).", "rev-vdW-DF2 single point of a molecule in the DFT code, with a search for lower electronic states, 4 runs (2 to 3 atoms): 9 to 26 s each on 8 vCPUs (AMD EPYC).", "RPBE single point of a molecule in the DFT code, with a search for lower electronic states, 4 runs (2 to 3 atoms): 6 to 12 s each on 8 vCPUs (AMD EPYC).", "HSE06-D3(BJ) single point of a molecule in the DFT code, with a search for lower electronic states, 4 runs (2 to 3 atoms): 12 to 19 s each on 8 vCPUs (AMD EPYC).", "ωB97M-V single point of a molecule in the DFT code, with a search for lower electronic states, 4 runs (2 to 3 atoms): 30 to 65 s each on 8 vCPUs (AMD EPYC).", "rev-vdW-DF2 single point, with a search for lower electronic states (72 atoms): 31 s on 16 vCPUs (AMD EPYC).", "RPBE single point, with a search for lower electronic states (72 atoms): 23 s on 16 vCPUs (AMD EPYC).", "HSE06-D3(BJ) single point, with a search for lower electronic states (72 atoms): 13 s on one H200.", "ωB97M-V single point, with a search for lower electronic states (72 atoms): 43 s on one H200.", "rev-vdW-DF2 single points on 4 structures in the DFT code, with a search for lower electronic states (77 atoms): 227 s on 16 vCPUs (AMD EPYC).", "RPBE single points on 4 structures in the DFT code, with a search for lower electronic states (77 atoms): 158 s on 16 vCPUs (AMD EPYC).", "HSE06-D3(BJ) single points on 4 structures in the DFT code, with a search for lower electronic states (77 atoms): 73 s on one H200.", "ωB97M-V single points on 4 structures in the DFT code, with a search for lower electronic states (77 atoms): 168 s on one H200.", "r²SCAN+rVV10 force constants by finite differences in the DFT code, 5 runs (72 to 77 atoms): 147 to 688 s each on 16 vCPUs (AMD EPYC, Intel Xeon).", "r²SCAN+rVV10 force constants by finite differences in the DFT code, 4 runs (2 to 3 atoms): 25 to 83 s each on 8 vCPUs (AMD EPYC).", "single points of a molecule or a capped cluster in HSE06-D3(BJ), ωB97M-V, r²SCAN+rVV10, in a triple-zeta basis, in the DFT code, 9 runs (2 to 19 atoms): 3 to 20 s each on 8 vCPUs (AMD EPYC, Intel Xeon).", "CCSD(T) of a molecule or a capped cluster in a triple-zeta basis, with MP2 in a quadruple-zeta one, in the DFT code, 6 runs (2 to 14 atoms): 4 to 65 s each on 8 vCPUs (AMD EPYC, Intel Xeon).", "CCSD(T) of a molecule or a capped cluster in a triple-zeta basis, with MP2 in a quadruple-zeta one, in the DFT code, 3 runs (19 atoms): 35 to 76 s each on 16 vCPUs (AMD EPYC, Intel Xeon)."]}